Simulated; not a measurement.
{"material": "amorphous SiO₂/largely crystalline HfO₂ with an oxide layer of 50% Ge and 50% Sr, at 3.6×10¹⁴ cations/cm²", "family": "thinner and thicker dipole layers between amorphous silica and largely crystalline hafnia", "design": {"dopant": "Sr", "codopant": "Ge", "share": 50, "cations": 4}, "added_cations_1e14_per_cm2": {"Ge": 1.81, "Sr": 1.81}, "method": "Learned potentials made this structure. NEP89 quenched the two films, and PET-MAD relaxed them, and then, with every mass set to 25 u, melted the middle of the stack at 5000 K, held it at 3200 K for 4.5 ps, cooled it to 1400 K in 9 ps and then to 100 K, and relaxed it. r²SCAN at 500 eV (PAW, Γ point, dipole correction) then relaxed it for up to 12 steps, towards 0.12 eV/Å. Atoms tagged 0 stayed where the potentials put them, and those tagged 2 moved as one body. The undoped stacks' and crystalline oxides' values were calculated beforehand in the DFT code, with the same PAW files. A threshold shift is the vacuum step of a blank, which is the same stack with a layer of HfO₂, less this stack's. The blank's layer has as many cations as this one. What HSE06 adds to the blank is taken from a blank with eight. No cell was tested for whether bonds still join the silica to the hafnia.", "check_against_measurements": "At this dose the method failed its check. With La, Al and Y, mean shifts from the blank were 0.165 V off, where predicting no shift gives 0.166, though the three came out in the measured order. From the stack with no layer, which wasn't the check's zero, they were 0.05 V off. The measured values were interpolated or scaled from other doses, and the other elements and quantities are unchecked at this one. No measured shift was compared for Ge. Measured with Sr alone, in other stacks: the most negative of five caps of unknown dose (Kirsch et al., Applied Physics Letters, 2008), whose shifts were 0.25 to 0.6 V in size (Sivasubramani et al., VLSI Symposium 2007).", "limits": "There is no silicon channel, gate metal or fixed charge, and the layer was put at the interface by hand. The potentials have no explicit long-range electrostatics. PET-MAD's energies favour large dipoles more than r²SCAN's do, so it probably exaggerates differences between layers. The slab's free faces can set its gap. The melt's height is fixed by an assumed volume for each oxide, which the added thickness mostly repeats.", "note": "This is one small glass. Its step scatters from glass to glass by 0.6 to 1.2 V, depending on the layer, so only the mean of many is a prediction. A state's shares are as the DFT code divides it among the atoms, and another division would give other shares.", "zero_of_the_shifts": "The blank only adds HfO₂ to HfO₂, which should shift nothing, yet its vacuum step lies 0.21 ± 0.05 V from that of the stack with no layer, for an unknown cause. So the zero of these shifts is unsure by about that much, and those from the blank were mostly more negative than the measured ones.", "threshold_shift_of_all_cells_V": {"mean": -0.44, "standard_error": 0.072, "cells": 128, "mean_from_the_stack_with_no_layer": -0.226}, "r2SCAN": {"vacuum_step_hafnia_less_silica_eV": -0.69, "slab_gap_eV": 3.972, "highest_filled_state_shares": {"O": 0.95, "Si": 0.0, "Hf": 0.04, "Sr": 0.0, "Ge": 0.0}, "lowest_empty_state_shares": {"O": 0.4, "Si": 0.0, "Hf": 0.6, "Sr": 0.0, "Ge": 0.0}, "threshold_shift_V": -0.732, "largest_force_left_eV_per_angstrom": 0.116, "dopants": {"Ge": {"effective_coordination_number": 3.97, "oxygen_bond_angstrom": 1.745, "share_of_its_oxygens_on_Si": 0.5, "share_of_its_oxygens_on_Hf": 0.5}, "Sr": {"effective_coordination_number": 5.55, "oxygen_bond_angstrom": 2.499, "share_of_its_oxygens_on_Si": 0.45, "share_of_its_oxygens_on_Hf": 0.64}}, "Si_O_Si_bridges": 44, "oxygens_on_one_Si": 8, "O_O_bonds": 0}, "HSE06_on_that_structure": {"vacuum_step_hafnia_less_silica_eV": -0.817, "slab_gap_eV": 4.982}, "structure_from_the_learned_potentials": {"cell_angstrom": [10.5, 10.5, 28.0], "elements": "O Si Si Si O O O Si O O O O O O O Si O O Si Si O O Si O O Si O O Si O Si O Si O Si O O O Si O O O O O Si Si O O O Si O O O O Si O O Si O O O O O Si O Si O Si Si Si O O O O Hf O O O Hf Hf O Hf O Hf Hf O O Hf O O O O Hf O O O O Hf Hf O O O Hf O O Hf O O O O Hf O Hf Hf O O Hf Hf Hf O O O O O O O O O Hf O O Hf Hf Hf Hf O O O O Hf O O O O Sr O Ge Sr O O O O Ge O", "tags": "0001010110010101001110110111000101111000000100001001010101111010110001011212121111122222121211121222222211212221121212112122121111212212112221111111111111", "positions_angstrom": [[7.743, 0.365, 5.667], [9.655, 6.299, 8.286], [7.18, 1.645, 6.542], [8.456, 5.752, 11.084], [1.966, 5.513, 5.87], [2.709, 3.865, 9.818], [10.245, 7.582, 7.501], [2.509, 9.597, 10.393], [1.887, 0.554, 10.873], [6.762, 8.245, 5.473], [7.498, 1.3, 8.12], [10.074, 10.201, 10.441], [8.402, 5.485, 7.636], [7.984, 10.117, 13.029], [0.429, 5.288, 8.208], [9.345, 7.317, 13.464], [3.124, 0.401, 6.894], [3.268, 7.054, 7.632], [0.136, 9.338, 11.715], [3.42, 3.421, 11.205], [9.148, 5.934, 12.566], [9.973, 4.476, 5.916], [5.272, 5.923, 11.254], [4.701, 6.702, 12.575], [5.882, 6.712, 7.46], [1.03, 3.292, 13.434], [8.571, 4.177, 10.81], [7.246, 10.148, 10.253], [1.796, 0.036, 7.764], [5.55, 1.588, 6.343], [4.544, 6.226, 8.218], [1.562, 8.544, 11.246], [3.195, 3.532, 8.31], [9.221, 6.54, 9.854], [9.187, 2.857, 11.479], [1.09, 9.159, 17.302], [10.025, 3.08, 12.833], [1.057, 1.199, 8.658], [6.973, 10.341, 8.67], [4.412, 6.795, 5.334], [4.245, 4.676, 7.836], [9.366, 8.758, 5.482], [4.045, 2.17, 8.419], [4.639, 6.466, 9.838], [7.913, 9.271, 6.062], [8.308, 4.665, 6.238], [7.144, 5.593, 5.435], [2.264, 9.379, 8.809], [4.665, 4.428, 11.474], [2.872, 6.86, 6.054], [5.365, 10.351, 8.311], [5.823, 0.536, 12.257], [7.734, 9.245, 7.711], [1.04, 4.597, 14.308], [6.051, 6.814, 5.849], [10.333, 2.386, 10.446], [7.751, 3.126, 6.212], [7.333, 0.338, 11.767], [9.608, 8.219, 12.118], [4.025, 9.738, 10.884], [0.445, 10.32, 12.938], [1.903, 3.441, 7.298], [6.871, 6.092, 11.152], [0.908, 4.65, 6.775], [2.201, 3.615, 12.272], [4.305, 0.545, 11.867], [0.64, 10.018, 6.793], [0.274, 8.526, 6.302], [4.538, 0.976, 7.461], [0.507, 1.006, 10.123], [1.712, 7.989, 5.664], [8.008, 1.796, 11.573], [9.086, 7.573, 18.548], [2.089, 5.838, 20.845], [2.738, 2.16, 18.476], [10.062, 2.343, 20.638], [6.071, 0.344, 15.48], [2.09, 9.339, 20.848], [5.594, 1.003, 17.238], [2.728, 5.962, 18.557], [1.394, 0.593, 19.058], [8.115, 5.848, 18.803], [0.26, 7.322, 14.303], [3.556, 9.337, 22.245], [6.22, 0.594, 21.143], [7.335, 2.346, 20.846], [4.807, 5.844, 20.661], [6.22, 7.592, 21.144], [6.66, 4.141, 19.012], [4.85, 0.591, 22.618], [1.615, 1.954, 16.942], [7.666, 4.094, 22.662], [8.072, 9.227, 18.772], [9.318, 10.173, 15.763], [2.0, 4.093, 18.876], [7.332, 9.344, 20.849], [4.045, 1.967, 11.157], [3.555, 2.337, 22.246], [8.812, 2.343, 22.226], [10.104, 7.593, 22.593], [7.664, 0.596, 22.661], [10.061, 5.842, 20.638], [3.554, 5.838, 22.243], [4.807, 9.343, 20.662], [1.764, 7.566, 19.23], [0.051, 0.548, 17.083], [2.407, 7.587, 22.662], [9.504, 2.248, 16.944], [2.408, 4.088, 22.661], [4.851, 7.589, 22.619], [0.976, 0.588, 21.126], [1.63, 6.209, 16.954], [1.604, 7.836, 15.738], [0.975, 4.088, 21.124], [4.542, 5.69, 17.763], [2.407, 0.587, 22.666], [5.764, 4.284, 16.974], [8.812, 5.842, 22.226], [8.292, 2.449, 18.485], [3.739, 8.115, 17.572], [10.106, 4.089, 22.594], [7.003, 9.079, 17.082], [10.103, 0.592, 22.594], [4.851, 4.091, 22.62], [3.033, 6.974, 14.588], [4.808, 2.344, 20.663], [9.237, 4.273, 18.492], [6.93, 2.575, 16.978], [2.536, 9.349, 18.65], [2.001, 9.724, 15.119], [2.09, 2.336, 20.848], [5.643, 7.5, 17.229], [0.975, 7.589, 21.124], [8.811, 9.342, 22.226], [7.612, 9.625, 14.976], [7.334, 5.843, 20.847], [7.08, 5.917, 17.059], [6.513, 7.601, 19.106], [7.665, 7.592, 22.66], [6.22, 4.093, 21.144], [10.06, 9.342, 20.638], [4.393, 2.761, 17.37], [9.172, 0.406, 18.573], [8.141, 7.731, 14.381], [1.823, 6.223, 12.645], [3.434, 0.392, 13.188], [1.844, 0.329, 13.854], [0.426, 4.109, 16.608], [6.649, 0.645, 18.951], [5.197, 4.992, 15.088], [5.592, 7.8, 15.213], [1.424, 1.964, 14.259], [4.736, 6.531, 14.388], [3.861, 0.376, 18.173]]}, "structure_after_r2SCAN": {"cell_angstrom": [10.5, 10.5, 28.0], "elements": "O Si Si Si O O O Si O O O O O O O Si O O Si Si O O Si O O Si O O Si O Si O Si O Si O O O Si O O O O O Si Si O O O Si O O O O Si O O Si O O O O O Si O Si O Si Si Si O O O O Hf O O O Hf Hf O Hf O Hf Hf O O Hf O O O O Hf O O O O Hf Hf O O O Hf O O Hf O O O O Hf O Hf Hf O O Hf Hf Hf O O O O O O O O O Hf O O Hf Hf Hf Hf O O O O Hf O O O O Sr O Ge Sr O O O O Ge O", "tags": "0001010110010101001110110111000101111000000100001001010101111010110001011212121111122222121211121222222211212221121212112122121111212212112221111111111111", "positions_angstrom": [[7.743, 0.365, 5.667], [9.655, 6.299, 8.286], [7.18, 1.645, 6.542], [8.473, 5.796, 11.155], [1.966, 5.513, 5.87], [2.702, 3.92, 9.79], [10.245, 7.582, 7.501], [2.505, 9.642, 10.393], [1.866, 0.577, 10.857], [6.762, 8.245, 5.473], [7.498, 1.3, 8.12], [10.056, 10.313, 10.49], [8.402, 5.485, 7.636], [7.417, 10.023, 13.026], [0.429, 5.288, 8.208], [9.248, 7.529, 13.544], [3.124, 0.401, 6.894], [3.268, 7.054, 7.632], [0.15, 9.514, 11.793], [3.345, 3.626, 11.246], [9.198, 6.146, 12.584], [9.973, 4.476, 5.916], [5.281, 5.986, 11.242], [4.642, 6.794, 12.507], [5.882, 6.712, 7.46], [1.173, 3.47, 13.48], [8.584, 4.194, 11.041], [7.261, 10.173, 10.241], [1.796, 0.036, 7.764], [5.55, 1.588, 6.343], [4.544, 6.226, 8.218], [1.529, 8.639, 11.287], [3.195, 3.532, 8.31], [9.229, 6.506, 9.862], [9.299, 2.869, 11.604], [0.633, 9.317, 17.278], [10.175, 3.083, 12.934], [1.057, 1.199, 8.658], [6.973, 10.341, 8.67], [4.412, 6.795, 5.334], [4.245, 4.676, 7.836], [9.366, 8.758, 5.482], [4.045, 2.17, 8.419], [4.67, 6.514, 9.814], [7.913, 9.271, 6.062], [8.308, 4.665, 6.238], [7.144, 5.593, 5.435], [2.264, 9.379, 8.809], [4.722, 4.468, 11.413], [2.872, 6.86, 6.054], [5.365, 10.351, 8.311], [5.781, 1.059, 11.861], [7.734, 9.245, 7.711], [1.015, 4.704, 14.433], [6.051, 6.814, 5.849], [10.405, 2.497, 10.475], [7.751, 3.126, 6.212], [7.242, 0.416, 11.728], [9.534, 8.498, 12.248], [4.037, 9.89, 10.794], [0.536, 10.501, 12.995], [1.903, 3.441, 7.298], [6.886, 6.141, 11.186], [0.908, 4.65, 6.775], [2.143, 4.087, 12.245], [4.252, 0.668, 11.845], [0.64, 10.018, 6.793], [0.274, 8.526, 6.302], [4.538, 0.976, 7.461], [0.509, 1.083, 10.129], [1.712, 7.989, 5.664], [8.256, 1.678, 11.733], [8.537, 7.737, 18.611], [1.504, 6.012, 20.806], [2.201, 2.324, 18.335], [9.477, 2.517, 20.6], [5.627, 0.464, 15.447], [1.505, 9.513, 20.809], [5.113, 1.176, 17.17], [2.255, 6.062, 18.584], [0.898, 0.773, 19.0], [7.578, 5.999, 18.807], [0.143, 7.541, 14.396], [2.97, 9.512, 22.206], [5.635, 0.769, 21.104], [6.75, 2.52, 20.807], [4.222, 6.018, 20.622], [5.635, 7.766, 21.105], [6.094, 4.342, 18.989], [4.265, 0.766, 22.579], [1.098, 2.11, 16.795], [7.081, 4.269, 22.623], [7.558, 9.412, 18.792], [8.81, 10.324, 15.709], [1.444, 4.226, 18.834], [6.747, 9.518, 20.81], [3.636, 2.101, 11.457], [2.97, 2.511, 22.206], [8.227, 2.517, 22.187], [9.52, 7.767, 22.554], [7.079, 0.77, 22.622], [9.476, 6.016, 20.599], [2.969, 6.012, 22.204], [4.222, 9.517, 20.623], [1.446, 7.741, 19.238], [-0.456, 0.676, 16.999], [1.822, 7.761, 22.623], [9.031, 2.416, 16.924], [1.822, 4.262, 22.622], [4.266, 7.763, 22.58], [0.391, 0.762, 21.087], [1.242, 6.376, 16.954], [1.537, 8.057, 15.836], [0.39, 4.262, 21.085], [4.04, 5.901, 17.707], [1.822, 0.761, 22.627], [5.275, 4.451, 16.962], [8.227, 6.016, 22.187], [7.822, 2.577, 18.447], [3.221, 8.387, 17.309], [9.521, 4.264, 22.555], [6.541, 9.233, 17.086], [9.518, 0.766, 22.555], [4.266, 4.265, 22.581], [2.889, 7.203, 14.532], [4.223, 2.519, 20.624], [8.7, 4.434, 18.472], [6.44, 2.748, 16.959], [2.066, 9.56, 18.626], [1.893, 10.007, 15.277], [1.505, 2.51, 20.809], [5.164, 7.683, 17.192], [0.39, 7.763, 21.085], [8.226, 9.516, 22.187], [7.113, 9.609, 14.986], [6.749, 6.017, 20.808], [6.581, 6.11, 17.055], [5.922, 7.794, 19.074], [7.08, 7.766, 22.621], [5.635, 4.268, 21.105], [9.476, 9.516, 20.6], [3.88, 2.947, 17.288], [8.689, 0.55, 18.522], [7.98, 7.776, 14.428], [1.568, 6.438, 12.704], [3.558, 0.1, 13.181], [1.999, 0.449, 13.884], [-0.108, 4.357, 16.536], [6.149, 0.816, 18.909], [4.9, 5.175, 15.045], [5.407, 7.993, 15.143], [1.93, 2.17, 14.036], [4.564, 6.711, 14.3], [3.379, 0.574, 18.14]]}, "run_times": ["melt and quench of 2 cells with the learned potential PET-MAD, 64 runs (154 atoms): 1,842 to 5,367 s each on 4 vCPUs (AMD EPYC, Intel Xeon).", "r²SCAN relaxation, 128 runs (154 atoms): 109 to 813 s each on 16 vCPUs (AMD EPYC, Intel Xeon).", "HSE06 single point, 4 runs (154 atoms): 447 to 645 s each on 16 vCPUs (AMD EPYC)."]}